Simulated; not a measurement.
{"material": "amorphous Si₅₁Al₂₃B₁₆Ca₁₀ oxynitride with 29% N", "family": "silicate glasses and oxynitrides", "design": {"base": "Si", "second": "Ca", "second_percent": 10, "third": "Al", "third_percent": 23, "fourth": "B", "fourth_percent": 16, "nitrogen": 29}, "nominal_atomic_percent": {"Al": 9.24, "B": 6.43, "Ca": 4.02, "N": 17.35, "O": 42.48, "Si": 20.49}, "method": "One cell of this glass, which learned potentials quenched from the melt and DFT then relaxed. One cell's values scatter about the glass's. Springs kept the hot anions from pairing. So fast a quench leaves more disorder than a real glass has, and the composition may really crystallise or unmix. VASP then calculated the cells in r²SCAN+rVV10 at one k-point, without spin. A cell counts as relaxed if no force is over 0.15 eV/Å. A learned potential proposes how the ions follow a strain or a field, and directions in which it slides are pinned. That can leave one cell's modulus a fifth too high. The moduli are Voigt's averages, an upper bound. Neighbours are counted within 1.32 times the cation's usual distance to its three nearest anions, and their means are over the cations. The mean bond length averages each kind of bond's median. The formation energy is from the elements' crystals and molecules, whose runs had their own cutoff and k-meshes, with no correction. The electrons' responses are plain r²SCAN's. The spectrum is of independent electrons on a finer mesh, with the empty bands raised by HSE06's shift. Tauc's line is fitted where α is 30,000 to 200,000 per cm, and no gap is given where it ends well below the cells' lowest transitions. The index is at 633 nm, from ε∞ in a finite field, with that spectrum's dispersion.", "check_against_measurements": {"summary": "Against measurements on dense films and bulk glasses of oxides and oxynitrides, this method's mean error, and its root-mean-square error in a change, were: density 1% low and 5% (45 cases); Young's modulus 18% low and 21% (29 cases); index 1% high and 3% (34 cases); dielectric constant κ 3% low and 37% (76 cases); Tauc gap 13% low and 23% (31 cases, and 1 with no value). Over amorphous materials of all sorts, they were 1% high and 2% for 50 bond lengths, and 1% high and 13% for 53 coordination numbers. No formation energy or thermal conductivity was compared.", "properties": {"density": {"bar": "met", "least_change_taken_as_resolved": "12%"}, "Young's modulus": {"bar": "missed, with an error in a change of 21% (23% among films), against a bar of 11% and 64% for predicting no change", "least_change_taken_as_resolved": "26%"}, "refractive index": {"bar": "missed, with an error in a change of 4.1% among films, against a bar of 3.5% and 19% for predicting no change", "least_change_taken_as_resolved": "7%"}, "dielectric constant κ": {"bar": "missed, with an error in a change of 37% (45% among films), against a bar of 15% and 90% for predicting no change", "least_change_taken_as_resolved": "45%"}, "Tauc gap": {"bar": "missed, with an error in a change of 23%, against a bar of 9% and 39% for predicting no change", "least_change_taken_as_resolved": "26%"}, "mean bond length": {"bar": "missed, with an error in a change of 2.7% among films, against a bar of 2% and 22% for predicting no change", "least_change_taken_as_resolved": "4%"}, "mean coordination number": {"bar": "missed, with an error in a change of 13% (15% among films), against a bar of 10% and 69% for predicting no change", "least_change_taken_as_resolved": "17%"}}}, "caution": "Some of these results are doubtful; see the notes after them.", "atoms_in_the_cell": {"Al": 9, "B": 6, "Ca": 4, "N": 17, "O": 41, "Si": 20}, "density_g_per_cm3": 2.682, "youngs_modulus_gpa": 125.739, "mean_coordination": 4.179, "mean_bond_length_angstrom": 1.78, "formation_energy_ev_per_atom": -2.425, "static_dielectric_constant": 6.83, "refractive_index": 1.69, "tauc_gap_ev": 5.349, "bulk_modulus_gpa": 77.452, "shear_modulus_gpa": 51.137, "electronic_dielectric_constant": 2.805, "hse06_gap_between_levels_at_gamma_ev": 4.718, "failures": [], "structure_from_the_learned_potential": {"cubic_cell_side_angstrom": 10.632, "positions_angstrom": {"Al": [[0.136, 10.245, 6.372], [2.485, 4.23, 6.144], [1.701, 0.244, 10.159], [9.599, 7.11, 0.683], [4.693, 5.065, 10.1], [5.862, 0.152, 6.664], [5.426, 7.984, 7.901], [7.015, 5.929, 0.85], [7.095, 1.95, 4.11]], "B": [[7.83, 9.526, 7.166], [0.142, 2.719, 1.118], [0.59, 2.592, 6.818], [7.519, 4.4, 5.86], [7.476, 0.467, 8.932], [9.599, 3.308, 5.107]], "Ca": [[7.171, 7.251, 5.35], [4.001, 1.788, 4.357], [3.708, 2.112, 8.33], [5.524, 0.832, 1.053]], "N": [[3.576, 4.418, 0.837], [3.636, 8.239, 7.546], [8.249, 9.957, 8.499], [1.313, 3.044, 1.888], [10.504, 0.325, 9.752], [10.041, 5.463, 8.601], [6.118, 9.281, 1.577], [2.605, 7.087, 1.949], [7.989, 8.637, 3.766], [6.414, 5.064, 4.995], [6.544, 9.064, 6.83], [10.376, 3.725, 6.297], [6.756, 4.055, 7.152], [9.8, 1.716, 1.459], [5.142, 6.592, 0.848], [10.453, 3.075, 10.344], [0.019, 9.823, 4.558]], "O": [[9.871, 7.982, 9.706], [9.051, 5.442, 0.387], [4.196, 3.935, 6.374], [10.411, 6.854, 6.729], [3.854, 9.108, 0.621], [2.639, 1.823, 10.447], [3.816, 5.822, 8.828], [2.559, 9.548, 3.191], [10.626, 7.327, 2.006], [4.108, 0.276, 6.73], [8.779, 9.846, 6.159], [10.24, 3.067, 3.947], [6.358, 0.87, 8.261], [2.225, 3.39, 4.559], [4.439, 5.385, 3.24], [6.145, 0.999, 5.2], [1.979, 9.723, 5.966], [8.732, 9.983, 1.64], [1.849, 2.947, 7.24], [7.962, 7.466, 1.219], [2.326, 5.859, 6.658], [5.774, 8.343, 9.567], [8.192, 3.199, 5.11], [6.914, 4.93, 2.267], [5.56, 6.466, 6.963], [0.15, 1.325, 6.713], [8.525, 5.428, 6.049], [8.678, 0.713, 3.976], [5.326, 3.398, 9.366], [0.061, 9.091, 7.792], [6.574, 5.378, 9.79], [2.448, 10.562, 8.571], [8.244, 3.541, 9.273], [5.716, 3.011, 3.666], [7.232, 1.547, 2.318], [0.916, 5.248, 3.342], [1.564, 7.148, 8.835], [3.797, 1.888, 2.105], [1.511, 9.665, 0.794], [7.937, 1.171, 10.051], [1.396, 7.534, 4.309]], "Si": [[8.985, 9.749, 4.468], [9.534, 1.548, 10.378], [7.603, 8.845, 2.138], [2.864, 6.741, 7.917], [3.86, 5.88, 1.766], [9.901, 5.274, 6.91], [2.899, 2.843, 1.147], [9.522, 4.41, 9.826], [5.29, 8.299, 0.479], [3.049, 9.765, 7.29], [6.764, 4.008, 8.826], [2.61, 8.839, 1.632], [9.812, 9.614, 9.071], [0.044, 7.137, 8.35], [1.065, 3.653, 3.448], [5.477, 4.933, 6.433], [8.688, 0.833, 2.299], [1.2, 6.757, 2.892], [1.517, 9.136, 4.403], [5.876, 4.602, 3.452]]}}, "structure_relaxed_by_dft": {"cubic_cell_side_angstrom": 10.6, "positions_angstrom": {"Al": [[0.12, 10.208, 6.352], [2.472, 4.2, 6.137], [1.701, 0.25, 10.134], [9.561, 7.098, 0.702], [4.694, 5.052, 10.073], [5.837, 0.142, 6.635], [5.42, 7.955, 7.872], [7.004, 5.905, 0.843], [7.07, 1.942, 4.094]], "B": [[7.821, 9.484, 7.146], [0.156, 2.722, 1.12], [0.572, 2.582, 6.816], [7.486, 4.373, 5.842], [7.442, 0.456, 8.911], [9.565, 3.286, 5.097]], "Ca": [[7.147, 7.216, 5.32], [3.982, 1.723, 4.315], [3.699, 2.107, 8.309], [5.539, 0.891, 0.979]], "N": [[3.571, 4.407, 0.83], [3.635, 8.202, 7.499], [8.222, 9.92, 8.482], [1.329, 3.024, 1.892], [10.476, 0.347, 9.713], [10.03, 5.482, 8.566], [6.083, 9.287, 1.557], [2.584, 7.067, 1.947], [7.947, 8.624, 3.748], [6.379, 5.042, 4.98], [6.538, 9.026, 6.798], [10.334, 3.712, 6.284], [6.726, 4.012, 7.129], [9.777, 1.725, 1.452], [5.125, 6.578, 0.841], [10.44, 3.087, 10.312], [0.025, 9.806, 4.522]], "O": [[9.845, 7.972, 9.707], [9.021, 5.435, 0.385], [4.176, 3.902, 6.381], [10.368, 6.863, 6.68], [3.818, 9.065, 0.584], [2.637, 1.816, 10.41], [3.805, 5.781, 8.794], [2.57, 9.521, 3.185], [10.574, 7.308, 2.04], [4.088, 0.271, 6.7], [8.78, 9.801, 6.144], [10.211, 3.04, 3.938], [6.317, 0.851, 8.24], [2.227, 3.346, 4.561], [4.405, 5.371, 3.235], [6.128, 0.97, 5.169], [1.954, 9.691, 5.961], [8.705, 9.96, 1.62], [1.834, 2.935, 7.245], [7.918, 7.454, 1.213], [2.307, 5.834, 6.634], [5.772, 8.323, 9.529], [8.157, 3.181, 5.088], [6.881, 4.899, 2.252], [5.564, 6.438, 6.959], [0.128, 1.313, 6.707], [8.486, 5.413, 6.036], [8.641, 0.718, 3.964], [5.329, 3.361, 9.373], [0.053, 9.042, 7.786], [6.564, 5.357, 9.753], [2.443, 10.52, 8.554], [8.252, 3.541, 9.219], [5.678, 2.992, 3.665], [7.214, 1.565, 2.296], [0.918, 5.222, 3.362], [1.572, 7.146, 8.814], [3.81, 1.873, 2.08], [1.48, 9.65, 0.808], [7.906, 1.175, 10.024], [1.411, 7.509, 4.322]], "Si": [[8.961, 9.722, 4.445], [9.506, 1.571, 10.338], [7.563, 8.836, 2.124], [2.859, 6.716, 7.89], [3.842, 5.867, 1.757], [9.873, 5.278, 6.878], [2.903, 2.837, 1.139], [9.52, 4.418, 9.784], [5.27, 8.284, 0.469], [3.036, 9.727, 7.268], [6.754, 3.98, 8.799], [2.593, 8.813, 1.62], [9.779, 9.591, 9.073], [0.054, 7.167, 8.301], [1.071, 3.625, 3.449], [5.453, 4.906, 6.426], [8.669, 0.843, 2.285], [1.194, 6.73, 2.908], [1.519, 9.112, 4.392], [5.839, 4.58, 3.441]]}}, "notes_on_the_results": {"known_limit": "Over the 6 cells of amorphous Si₅₁Al₂₃B₁₆Ca₁₀ oxynitride with 29% N, 2 of the 38 B atoms have only two neighbours. The learned potential's fast quench often leaves such atoms, so boron's coordination here, and the properties that depend on it, needn't be a real glass's."}, "run_times": ["melt and quench on the learned potential PET-MAD-S 1.6 (with VASP's single points, to correct its pressure), 6 runs (97 to 102 atoms): 6,095 to 7,608 s each on 4 vCPUs (AMD EPYC).", "r²SCAN+rVV10 relaxation in VASP, 6 runs (97 to 102 atoms): 194 to 420 s each on 16 vCPUs (AMD EPYC, Intel Xeon).", "r²SCAN response to a field in VASP, 4 runs (97 to 102 atoms): 770 to 1,255 s each on 16 vCPUs (AMD EPYC).", "r²SCAN+rVV10 force constants in VASP, 4 runs (97 to 102 atoms): 368 to 760 s each on 16 vCPUs (AMD EPYC, Intel Xeon).", "r²SCAN+rVV10 elastic constants in VASP, 6 runs (97 to 102 atoms): 667 to 954 s each on 16 vCPUs (AMD EPYC, Intel Xeon).", "HSE06 levels in VASP, 4 runs (97 to 102 atoms): 125 to 153 s each on 16 vCPUs (AMD EPYC).", "r²SCAN optical spectrum in VASP, 4 runs (97 to 102 atoms): 553 to 581 s each on 16 vCPUs (AMD EPYC)."]}